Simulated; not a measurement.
{"formula": "RbCeMnSe3", "space_group": "Cmcm", "property": "band gap", "method": {"name": "HSE06, without phonons or spin–orbit coupling", "program": "dft", "known_error": "In our tests on 44 magnetic insulators of 3d metals, HSE06 missed the measured gap, mostly an edge of absorption, by 0.7 eV on average, and was usually too wide."}, "notes": ["Whether the gap is direct is judged in the zone of the magnetic cell, which is twice as large as the crystal's primitive cell and folds its bands.", "Excitations within a partly filled d shell can absorb light far below this gap.", "The remaining notes are on the crystal's structure and ground state.", "r²SCAN leaves the 4f electron of trivalent Ce at the Fermi level, which can make an insulator a metal. A partly filled 4f shell has several states in r²SCAN, and a calculation can end in one that is up to 0.1 eV per atom above the lowest.", "r²SCAN+rVV10 can choose the wrong magnetic order, or give one to a crystal that really has none."], "values": {"band_gap_eV": 2.92, "gap_type": "indirect", "least_direct_gap_eV": 2.98}, "structure": {"cell": {"a": 4.314, "b": 14.821, "c": 11.441}, "sites": [["Rb", "4c", 0, 0.2572, 0.25], ["Ce", "4a", 0, 0, 0], ["Mn", "4c", 0, 0.5375, 0.25], ["Se", "4c", 0, 0.9408, 0.25], ["Se", "8f", 0, 0.372, 0.567]], "relaxed_in": "r²SCAN+rVV10", "starting_structure": "a calculated one from the Alexandria database"}, "ground_state": {"method": "r²SCAN+rVV10", "program": "dft", "energy_above_hull_meV_per_atom": 15, "band_gap_eV": 0.86, "magnetic_order": "antiferromagnetic"}, "run_times": {"this_property": ["HSE06 single point with band energies (24 atoms, 12 k-points, bands at 6 k-points, spin-polarised): 33 min on 32 vCPUs (Intel Xeon)."]}}